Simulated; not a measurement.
{"series": "C2H5* → C2H4* + H* on Al₃Ta(110)", "what_changes": "the layer that covers the face", "about": "These values are gathered from the members' own records, and the series may have further members that aren't given here. A pair of members is compared in the methods that have both. The methods disagree on it if two put it in opposite orders, each by more than any stated margin, and it's otherwise too close to tell if one is within that margin. Signs are counted likewise. A percentage is null where the mean size is within the margin. Agreement between methods doesn't show that they're right.", "quantities": [{"quantity": "the top above the reactants, in eV", "methods_and_checks": ["Plane-wave PAW DFT. rev-vdW-DF2 made the structures and vibrations, from starts that learned potentials proposed, and r²SCAN+rVV10, optB88-vdW and RPBE are single points on those structures. optB88-vdW is close kin to rev-vdW-DF2, so their agreement shows little. RPBE has no dispersion, so it binds large fragments too weakly, to the slab and to each other. A star marks what is adsorbed. Energies are electronic, with no zero-point energy unless they say so. PET-MAD ran with D3 dispersion. A covered cell keeps its whole layer, and no barrier to getting through that is counted. Against 15 barriers of small molecules on Ru, Rh, Ir and NiAl, derived from measurements (three are those of functionals that match molecular beams, one of them RPBE), the mean absolute error was 0.41 eV (46% of the mean size) in rev-vdW-DF2, 0.50 (55%) in r²SCAN+rVV10, 0.35 (39%) in optB88-vdW and 0.16 (18%) in RPBE. On average rev-vdW-DF2 put the 7 from the gas 0.56 eV (77%) too low, the 5 splittings on the surface 0.29 eV (31%) too low and the 3 recombinations 0.28 eV (22%) too high. In rev-vdW-DF2, 29 differences between them of over 0.2 eV (0.87 on average) were 58% off, and 86% had the right sign. So rev-vdW-DF2 missed our pass mark (0.2 eV and 25%, with differences under 50% off and 85% right in sign). RPBE met it. Trends between faces are barely tested. No measured case had a halogen, a precursor or a large ligand, or was on Mo or a silicide. That check is of clean faces. Among spectators only two values were checked, water's binding among O on Ru and CO's barrier to burning among O on Rh (with 0.44 of a layer, against the measured 0.5), and the mean absolute error was 0.18 eV (20% of the mean size) in rev-vdW-DF2, 0.33 (37%) in r²SCAN+rVV10, 0.18 (21%) in optB88-vdW and 0.27 (30%) in RPBE. These are too few for a pass."], "members": [{"member": "none", "rev-vdW-DF2": 1.28, "r²SCAN+rVV10": 1.37, "optB88-vdW": 1.27, "RPBE": 1.33}, {"member": "C2H5*, 6 in the cell, or 4.3 a nm²", "rev-vdW-DF2": 1.12, "r²SCAN+rVV10": 1.13, "optB88-vdW": 1.2, "RPBE": 1.25}], "agreement": {"margin": 0.05, "all methods but RPBE": {"on_each_member's_sign": {"agree": 2, "disagree": 0}, "on_each_pair's_order": {"agree": 1, "disagree": 0}}, "all methods": {"on_each_member's_sign": {"agree": 2, "disagree": 0}, "on_each_pair's_order": {"agree": 1, "disagree": 0}}, "r²SCAN+rVV10 against rev-vdW-DF2": {"on_each_member's_sign": {"agree": 2, "disagree": 0}, "on_each_pair's_order": {"agree": 1, "disagree": 0}, "mean_difference": 0.05, "mean_absolute_difference_as_percent_of_the_mean_size": 4.2, "mean_absolute_difference_in_changes_between_members_as_percent_of_their_mean_size": 50.0}, "optB88-vdW against rev-vdW-DF2": {"on_each_member's_sign": {"agree": 2, "disagree": 0}, "on_each_pair's_order": {"agree": 1, "disagree": 0}, "mean_difference": 0.035, "mean_absolute_difference_as_percent_of_the_mean_size": 3.7, "mean_absolute_difference_in_changes_between_members_as_percent_of_their_mean_size": 56.2}, "RPBE against rev-vdW-DF2": {"on_each_member's_sign": {"agree": 2, "disagree": 0}, "on_each_pair's_order": {"agree": 1, "disagree": 0}, "mean_difference": 0.09, "mean_absolute_difference_as_percent_of_the_mean_size": 7.5, "mean_absolute_difference_in_changes_between_members_as_percent_of_their_mean_size": 50.0}}}]}